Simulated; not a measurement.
{"formula": "V2CuGa", "space_group": "P4/mmm", "property": "electric field gradients and quadrupole couplings", "method": {"name": "r²SCAN", "program": "dft", "known_error": "In our tests on 74 crystals, none a known magnet or with a U, 83 quadrupole couplings lay typically 10% from the measured ones, but small ones can be far off, and in four salts with nearly degenerate d orbitals Fe's Mössbauer splittings were mostly 1.6 to 3 times too large."}, "notes": ["The gradients are for atoms at rest. Vzz is the tensor's principal value of largest size. A coupling is the size of eQVzz/h, for the isotope's tabulated quadrupole moment Q (Stone, IAEA, INDC(NDS)-0833, 2021).", "The gradients are those of the magnetic state, whose order, uneven filling of the orbitals or slight distortion can give a site a gradient or an asymmetry that the structure's symmetry forbids. Where it makes a site's atoms differ, the largest is given. An NQR line leaves out the hyperfine field of that order, which would split it.", "The remaining notes are on the crystal's structure and ground state.", "r²SCAN can give a metal moments that are too large, or that the real one lacks, and can choose the wrong order."], "caution": "Some of these results are doubtful; see the notes after them.", "structure": {"cell": {"a": 3.619, "c": 4.074}, "sites": [["V", "2e", 0, 0.5, 0.5], ["Cu", "1a", 0, 0, 0], ["Ga", "1c", 0.5, 0.5, 0]], "relaxed_in": "r²SCAN", "starting_structure": "a calculated one from the Alexandria database"}, "values": {"sites": {"V": {"Vzz_1e21_V_per_m2": 1.38, "asymmetry": 0.09, "isotope": "51V", "quadrupole_coupling_size_MHz": 1.73, "highest_NQR_line_MHz": 0.371}, "Cu": {"Vzz_1e21_V_per_m2": -5.41, "asymmetry": 0.0, "Vzz_axis": "along c", "isotope": "63Cu", "quadrupole_coupling_size_MHz": 28.8, "highest_NQR_line_MHz": 14.4}, "Ga": {"Vzz_1e21_V_per_m2": -6.83, "asymmetry": 0.0, "isotope": "69Ga", "quadrupole_coupling_size_MHz": 28.3, "highest_NQR_line_MHz": 14.1}}}, "ground_state": {"method": "r²SCAN", "program": "dft", "energy_above_hull_meV_per_atom": 0, "magnetic_order": "antiferromagnetic"}, "notes_on_the_results": {"notes": ["By Löwdin's projections, Cu's d orbitals hold 9.65 electrons, and dxy + dx²−y² − (dxz + dyz)/2 − dz² is +0.01, with z along the axis of Vzz. These counts move charge from anions to cations, so they compare only between sites with like neighbours, and to about 0.03 electron. A positive imbalance makes Vzz more positive, but uneven p orbitals, which aren't counted, often outweigh it.", "At V and Ga, a coarser mesh of k-points may change the gradient by up to a quarter, or by 0.04 × 10²¹ V/m² where it is small."]}, "run_times": {"this_property": ["r²SCAN single point with electric field gradients, 2 runs (8 atoms, spin-polarised): 27 s (1,690 k-points) and 50 s (3,584 k-points) on 16 vCPUs (AMD EPYC).", "r²SCAN single point (8 atoms, 784 k-points, spin-polarised): 42 s on 4 vCPUs (AMD EPYC).", "Together these used 23 vCPU-minutes."]}}